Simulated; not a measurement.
{"formula": "CaMn2As2", "space_group": "I4/mmm", "property": "band gap", "method": {"name": "HSE06, without phonons or spin–orbit coupling", "program": "dft", "known_error": "In our tests on 44 magnetic insulators of 3d metals, HSE06 missed the measured gap, mostly an edge of absorption, by 0.7 eV on average, and was usually too wide."}, "notes": ["HSE06's band edges were sought on its k-mesh, at points where the ground state's bands lie at or near their edges, and where its own levels pointed to a narrower gap. So a place that symmetry doesn't fix is usually taken from those bands, and is only rough.", "HSE06 can hold up moments and open a false gap in a compound that is really a metal, as many with one d electron or a mixed valence are.", "Coordinates of k are in the reciprocal axes of the conventional cell.", "The remaining notes are on the crystal's structure and ground state.", "r²SCAN can choose the wrong magnetic order, or give one to a crystal that really has none."], "caution": "The crystal's structure or ground state is in some doubt; see the notes after the results.", "structure": {"cell": {"a": 4.005, "c": 12.754}, "sites": [["Ca", "2a", 0, 0, 0], ["Mn", "4d", 0, 0.5, 0.25], ["As", "4e", 0, 0, 0.3704]], "relaxed_in": "r²SCAN", "starting_structure": "a calculated one from the Alexandria database"}, "values": {"band_gap_eV": 0.71, "gap_type": "indirect", "valence_top_at": "near k = (0.2, 0.2, 0)", "conduction_bottom_at": "zone-boundary point k = (0.5, 0.5, 0)", "least_direct_gap_eV": 1.3, "least_direct_gap_at": "zone-boundary point k = (0, 0, 1)"}, "ground_state": {"method": "r²SCAN", "program": "dft", "energy_above_hull_meV_per_atom": 84, "band_gap_eV": 0.3, "magnetic_order": "antiferromagnetic"}, "notes_on_the_results": {"notes": ["The remaining notes are on the crystal's structure and ground state.", "The crystal lies 84 meV per atom above another structure of this formula, one from the Materials Project in space group P-3m1.", "Calculated moments can open a gap as narrow as this crystal's in one that is really a metal, as r²SCAN's do in TaSe₂, though a real gap may also be wider."]}, "run_times": {"this_property": ["HSE06 single point with band energies (5 atoms, 75 k-points, bands at 9 k-points, spin-polarised): 26 s on 16 vCPUs (AMD EPYC).", "HSE06 single point (5 atoms, 75 k-points, spin-polarised): 11 s on 16 vCPUs (AMD EPYC).", "Together these used 9.9 vCPU-minutes."]}}